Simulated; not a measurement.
{"formula": "CaAgSn3", "space_group": "Cmmm", "property": "electric field gradients and quadrupole couplings", "method": {"name": "r²SCAN", "program": "dft", "known_error": "In our tests on 74 crystals, 83 quadrupole couplings of various elements lay typically 10% from the measured ones, and within 25% four times in five, though small ones can be far off."}, "notes": ["The gradients are for atoms at rest. Vzz is the tensor's principal value of largest size. A coupling is the size of eQVzz/h, for the isotope's tabulated quadrupole moment Q (Stone, IAEA, INDC(NDS)-0833, 2021). A site's number counts its element's sites in the structure's order.", "Spin–orbit coupling is left out, which can move the gradients at and beside Sn. In our tests it moved some heavy elements' by next to nothing, and Bi's in Bi₂Se₃ by over half.", "The remaining notes are on the crystal's structure and ground state.", "r²SCAN puts grey tin, the reference for Sn, about 0.1 eV per atom too far below white tin, the metal (against the real difference in Mehl et al., arXiv:2010.07168). So a metal's formation energy can be about 0.1 eV too high for each Sn atom, as our fit to measured intermetallics also finds, with a wide scatter. That changes its energy above the hull only where elemental Sn is a competing phase."], "caution": "Some of these results are doubtful; see the notes after them.", "values": {"sites": {"Ca": {"Vzz_1e21_V_per_m2": -0.63, "asymmetry": 0.33, "Vzz_axis": "along a", "isotope": "43Ca", "quadrupole_coupling_size_MHz": 0.622, "highest_NQR_line_MHz": 0.132}, "Ag": {"Vzz_1e21_V_per_m2": -3.68, "asymmetry": 0.44}, "Sn1": {"Vzz_1e21_V_per_m2": -6.65, "asymmetry": 0.8}, "Sn2": {"Vzz_1e21_V_per_m2": 5.7, "asymmetry": 0.78}, "Sn3": {"Vzz_1e21_V_per_m2": 11.1, "asymmetry": 0.24}}}, "structure": {"cell": {"a": 4.631, "b": 25.432, "c": 4.612}, "sites": [["Ca", "4i", 0, 0.1695, 0], ["Ag", "4j", 0, 0.3839, 0.5], ["Sn", "4i", 0, 0.4439, 0], ["Sn", "4j", 0, 0.0565, 0.5], ["Sn", "4j", 0, 0.2807, 0.5]], "relaxed_in": "r²SCAN", "starting_structure": "a calculated one from the Alexandria database"}, "ground_state": {"method": "r²SCAN", "program": "dft", "energy_above_hull_meV_per_atom": 101, "magnetic_order": "none"}, "notes_on_the_results": {"notes": ["At Ag, Sn1, Sn2 and Sn3, a coarser mesh of k-points may change the gradient by up to a quarter, or by 0.04 × 10²¹ V/m² where it is small.", "Where the asymmetry is near 1, Vzz's sign and axis say little."]}, "run_times": {"this_property": ["r²SCAN single point with electric field gradients, 2 runs (10 atoms): 23 s (704 k-points) and 25 s (1,440 k-points) on 16 vCPUs (Intel Xeon)."]}}